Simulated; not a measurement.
{"formula": "PaU2O8", "space_group": "Pmma", "property": "effective masses", "method": {"name": "r²SCAN without spin–orbit coupling or phonons, as the bare bands' conductivity masses, averaged over each edge's carriers at 300 K", "program": "The DFT code and BoltzTraP2 26.3.1"}, "notes": ["A carrier's mass is the harmonic mean over directions.", "The distance to the next band is the least at one k-point, among the states within 0.1 eV of the edge.", "The moments are held in their order, which a real crystal may have lost at 300 K. Another order, even of nearly the same energy, can halve or double a heavy mass.", "Values are capped at 50 mₑ. A heavier mass is only rough, and the interpolation's noise can make it far too light.", "In reality an actinide's 5f bands are much changed by spin–orbit coupling and by correlation, which are left out, so the figures for any edge that is made of them are only a rough guide.", "The remaining notes are on the crystal's structure and ground state.", "Few compounds of Pa have been made, so a missing competing phase is likelier than usual.", "A partly filled 5f shell has several states in r²SCAN, and a calculation can end in one that is up to 0.1 eV per atom above the lowest, with another gap and another ranking of the magnetic orders.", "The ground state's moments on uranium are the spins alone, without the orbital moments that spin–orbit coupling brings. The real moments on uranium, and their order, may be quite different, or they may vanish.", "r²SCAN puts the filled 5f levels of uranium too high and the empty ones too low, so the real gap may be much wider than r²SCAN's, as it was by 1.5 to 2 eV in our tests of three dioxides.", "The ground state's band edges weren't searched for again with spin–orbit coupling, so its gap with that may be too wide. The ground state's two gaps alone don't show whether spin–orbit coupling has inverted the bands.", "With spin–orbit coupling a gap in r²SCAN is usually too narrow, unless the bands are inverted, so it needn't be nearer the real one than the gap without.", "r²SCAN can choose the wrong magnetic order, or give one to a crystal that really has none."], "caution": "Some of these results are doubtful; see the notes after them.", "values": {"electron_mass_mₑ": "over 50", "electron_masses_by_direction_mₑ": {"along b": 20, "along c": "over 50", "along a": "over 50"}, "electron_density_of_states_mass_mₑ": 27, "effective_density_of_conduction_states_at_300_K_per_cm3": 3.6e+21, "distance_to_the_next_conduction_band_of_its_spin_eV": 0.0, "hole_mass_mₑ": "over 50", "hole_masses_by_direction_mₑ": {"along a": "over 50", "along b": "over 50", "along c": "over 50"}, "hole_density_of_states_mass_mₑ": 26, "effective_density_of_valence_states_at_300_K_per_cm3": 3.3e+21, "distance_to_the_next_valence_band_of_its_spin_eV": 0.0}, "structure": {"cell": {"a": 7.145, "b": 4.159, "c": 11.478}, "sites": [["Pa", "2e", 0.25, 0, 0.0666], ["U", "2e", 0.25, 0, 0.4305], ["U", "2e", 0.25, 0, 0.7481], ["O", "2e", 0.25, 0, 0.2521], ["O", "2f", 0.25, 0.5, 0.0607], ["O", "2f", 0.25, 0.5, 0.4357], ["O", "2f", 0.25, 0.5, 0.7494], ["O", "4i", 0.0695, 0, 0.8923], ["O", "4i", 0.0696, 0, 0.6064]], "relaxed_in": "r²SCAN", "starting_structure": "a guess, made by putting other elements into another crystal's structure, and relaxing or resizing it with learned potentials"}, "ground_state": {"method": "r²SCAN", "program": "dft", "energy_above_hull_meV_per_atom": 0, "magnetic_order": "antiferromagnetic"}, "notes_on_the_results": {"notes": ["Spin–orbit coupling, which is left out, takes much of r²SCAN's gap, so the real masses may be far from these, and even several times lighter.", "Electrons: 20.1 mₑ along b, 1300 along c and 1700 along a, with a harmonic mean of 59. Their density-of-states mass, with all bands and valleys, is 27.3 mₑ. At the edge's own wavevector, the next band of its spin lies 0.01 eV higher. Among the states within 0.1 eV of the edge, that vertical distance falls to zero.", "Holes: 260 mₑ along a, 450 along b and 11000 along c, with a harmonic mean of 490. Their density-of-states mass, with all bands and valleys, is 25.9 mₑ. At the edge's own wavevector, the next band of its spin lies 0.02 eV lower. Among the states within 0.1 eV of the edge, that vertical distance falls to zero.", "The gap of these bands, 0.38 eV, is well under HSE06's, 2.57, so their edges may be other states than the real ones, or have other shapes.", "The magnetic cell is twice as large as the crystal's primitive cell. That folds the bands, so the next band can be the same one, brought from another wavevector."], "on_the_method": {"known_error": "We have no test on magnets or on bands as narrow as its electrons' and holes', whose masses depend strongly on the functional, and whose real carriers often hop as small polarons."}}, "run_times": {"this_property": ["r²SCAN single point with band energies, 5 runs (44 atoms, 64 k-points, spin-polarised): from 24 s (bands at 1 k-point) to 6.9 min (bands at 320 k-points) on 16 vCPUs, summing to 15 min.", "BoltzTraP2, band interpolation and Boltzmann transport (44 atoms, 16 bands, 111 irreducible k-points): 3 s on 4 vCPUs (AMD EPYC).", "Together these used 4.0 vCPU-hours."]}}